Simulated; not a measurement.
{"material": "Pnma TiB(001) on Fd-3m LaMg₂(100)", "family": "joints between two conductors", "design": {"substrate": "LaMg2", "film": "TiB", "fit": 1}, "method": "One abrupt interface between two stoichiometric slabs in vacuum, at 0 K, with the film strained to the substrate. Indices are on the axes of each space group's standard setting. Each crystal was relaxed beforehand in r²SCAN+rVV10 in VASP. The learned potential PET-MAD ranked its faces and endings, and with D3 chose the arrangement, and but for magnetic metals and some other magnets set the film's thinning and inner displacements and each slab's far face, which DFT holds as they are. r²SCAN+rVV10 in our DFT code (PAW, 480 eV, dipole correction) relaxed up to 6 Å on each side of the interface, and the same atoms of each slab alone, for up to three pairs of endings. The values are those of the pair with the highest work of separation less the cost of its two cuts, which is the potential's less what the bare slabs gain in DFT.", "check_against_measurements": {"summary": "The works were compared with published values for 30 pairs. The 6 pairs of solid elements, whose values rest on estimated surface energies, were 0.27 J/m² off (root mean square), but the 24 of a metal on a carbide, nitride or boride, mostly measured as liquid drops and then raised by 28% (the median by which the solid metals' calculated surface energies exceed their liquids' measured surface tensions), were 1.3 J/m² too high on average, and their differences hardly beat predicting none (1.15 against 1.26 J/m²). The work functions of 41 faces, nearly all of elements, were 0.31 eV off, and 0.11 eV too low on average. Works between other compounds, and the distance, are unchecked. About a fifth of the library was added after this comparison: most of its magnets, ordered alloys and semimetals, every crystal of over 24 atoms, and those with Pr, Nd or a noble gas.", "properties": {"work of separation": {"bar": "missed, with an error in a change of 1.18 J/m², against a bar of 0.45 and 1.44 for predicting no change", "least_change_taken_as_resolved": "1.45 J/m²"}, "contact potential": {"bar": "missed, with an error in a change of 0.41 eV, against a bar of 0.30 and 0.82 for predicting no change", "least_change_taken_as_resolved": "0.45 eV"}}}, "warnings": ["Nothing tests how far the two crystals would react in time, or whether this interface could be grown. Other faces, endings or oxygen contents can give very different values."], "substrate": {"formula": "LaMg2", "space_group": "Fd-3m", "lattice_lengths_A": [8.759, 8.759, 8.759], "face": "(100)", "cells_in_the_ending": 1, "outer_planes_before_relaxing": "La, Mg₂ at 1.1 Å, La at 2.2 Å", "on_the_relaxed_bare_face": "each element's outermost atom lies at a depth of 0.0 Å for La and 0.8 Å for Mg", "bare_work_function_eV": 2.94}, "film": {"formula": "TiB", "space_group": "Pnma", "lattice_lengths_A": [6.101, 3.047, 4.554], "face": "(001)", "cells_in_the_ending": 1, "outer_planes_before_relaxing": "B, TiB at 1.0 Å, TiB at 2.2 Å", "on_the_relaxed_bare_face": "each element's outermost atom lies at a depth of 0.0 Å for B and 0.6 Å for Ti", "note": "The lattice lengths are the unstrained crystal's, and the bare levels the strained film's.", "bare_work_function_eV": 3.89}, "fit": "2 cells of TiB(001) on 1 of LaMg₂(100), with [010] along [011], in 38.4 Å² and 66 atoms; the film is strained by +1.6% and +1.5% in the plane and −0.5% along its normal", "values": {"work_of_separation_J_per_m2": 3.27, "shortest_distance_across_A": 2.39, "contact_potential_eV": 0.95}, "standard_errors": {"work_of_separation_J_per_m2": 0.01, "contact_potential_eV": 0.14, "shortest_distance_across_A": 0.01}, "definitions": {"work_of_separation_J_per_m2": "The energy to part the interface into two relaxed slabs, with the film still strained.", "shortest_distance_across_A": "The shortest distance between an atom of the substrate and one of the film.", "contact_potential_eV": "The film's work function less the substrate's, on the bare faces that join.", "standard_errors": "Rough allowances for tied endings, a field in a slab, charge in r²SCAN's bands or a semimetal's gap on the k-mesh. They aren't statistical, and leave out the method's own error."}, "search": ["the learned potential PET-MAD, with D3's dispersion, relaxed 126 placings of 9 pairs of endings, and has a work of separation of 3.66 J/m² for this one", "LaMg₂ ends, before relaxing and in one cell of its face, in La, Mg₂ at 1.1 Å, La at 2.2 Å", "TiB ends, before relaxing and in one cell of its face, in B, TiB at 1.0 Å, TiB at 2.2 Å"], "other_endings": ["in the same DFT with LaMg₂ ending in Mg, La at 1.1 Å, Mg₂ at 2.2 Å (the cut goes through a plane of Mg₂, and leaves it partly filled, with Mg), which ranks 0.05 J/m² behind: contact potential +0.66 eV and work of separation 3.29 J/m², with a bare work function of 3.23 eV for LaMg₂ and B–Mg nearest across (its joined cell's furthest atom, of Mg, moved 1.95 Å; less sure, for a rearranged joined cell)", "in the same DFT with LaMg₂ ending in Mg₂, La at 1.1 Å, Mg₂ at 2.2 Å, which ranks 0.18 J/m² behind: contact potential +0.36 eV and work of separation 3.09 J/m², with a bare work function of 3.53 eV for LaMg₂ and B–Mg nearest across (its joined cell's furthest atom, of La, moved 0.31 Å)", "another pair of endings ties with the first, in this ranking or in the potential's alone, so its values could have come first"], "bonding": "shortest distance across 2.39 Å (B–Mg, the film's atom first); contacts within 1.17 times their covalent radii and 0.7 Å of both atoms' shortest: B–Mg 15.6 per nm² at 2.39–2.54 Å, B–La 18.2 per nm² at 2.82–3.03 Å, Ti–Mg 5.2 per nm² at 2.95 Å, Ti–La 10.4 per nm² at 3.03–3.36 Å", "structure": {"cell_A": [[6.193, 0.0, 0.0], [0.0, 6.193, 0.0], [0.0, 0.0, 38.4]], "symbols": "Mg Mg La Mg Mg La Mg Mg La Mg Mg La Mg Mg La Mg Mg La Ti Ti B B Ti Ti B B Ti Ti B B Ti Ti B B Ti Ti B B Ti Ti B B Ti Ti B B Ti Ti B B Ti Ti B B Ti Ti B B Ti Ti B B Ti Ti B B", "substrate_atoms": 18, "positions_from_the_learned_potential_A": [[4.66, 6.19, 6.56], [1.53, 0.0, 6.56], [6.18, 3.09, 7.6], [3.1, 1.57, 8.61], [3.09, 4.62, 8.6], [6.19, 0.0, 9.57], [1.55, 3.1, 10.78], [4.64, 3.1, 10.78], [3.1, 0.0, 11.84], [0.0, 4.65, 12.93], [0.0, 1.55, 12.93], [3.09, 3.02, 13.96], [4.57, 6.19, 15.02], [1.63, 6.19, 15.02], [0.01, 3.27, 16.39], [3.1, 1.37, 17.76], [3.1, 4.4, 17.2], [0.01, 0.63, 17.88], [0.0, 0.98, 31.84], [0.01, 4.09, 30.83], [1.55, 5.9, 30.75], [0.01, 0.04, 29.81], [1.55, 1.88, 29.74], [1.55, 4.94, 28.6], [0.01, 3.15, 28.45], [1.55, 2.79, 27.55], [0.01, 0.98, 27.46], [0.0, 4.09, 26.31], [1.56, 5.9, 26.22], [0.01, 0.07, 25.31], [1.55, 1.88, 25.21], [1.55, 4.97, 24.07], [0.01, 3.17, 23.96], [1.55, 2.8, 23.05], [0.01, 1.0, 22.95], [0.01, 4.05, 21.79], [1.55, 5.9, 21.73], [0.0, 0.04, 20.83], [1.57, 1.86, 20.63], [1.56, 4.96, 19.63], [0.01, 3.17, 19.32], [1.55, 2.94, 18.6], [3.1, 0.98, 31.84], [3.1, 4.09, 30.83], [4.65, 5.9, 30.75], [3.1, 0.04, 29.81], [4.65, 1.88, 29.74], [4.65, 4.94, 28.6], [3.1, 3.15, 28.45], [4.65, 2.79, 27.55], [3.1, 0.98, 27.46], [3.1, 4.09, 26.31], [4.65, 5.9, 26.22], [3.1, 0.07, 25.31], [4.65, 1.88, 25.21], [4.65, 4.97, 24.07], [3.1, 3.17, 23.97], [4.65, 2.8, 23.05], [3.1, 1.01, 22.96], [3.1, 4.06, 21.8], [4.65, 5.9, 21.73], [3.1, 0.03, 20.9], [4.63, 1.86, 20.63], [4.64, 4.96, 19.63], [3.1, 3.23, 19.45], [4.65, 2.95, 18.59]], "relaxed_positions_A": [[4.66, 6.19, 6.56], [1.53, 0.0, 6.56], [6.18, 3.09, 7.6], [3.1, 1.57, 8.61], [3.09, 4.62, 8.6], [6.19, 0.0, 9.57], [1.55, 3.1, 10.78], [4.64, 3.1, 10.78], [3.1, 0.0, 11.84], [0.0, 4.65, 12.93], [0.0, 1.55, 12.93], [3.1, 3.04, 13.96], [4.59, 6.18, 15.07], [1.6, 6.18, 15.07], [0.0, 3.25, 16.34], [3.1, 1.26, 17.95], [3.1, 4.33, 17.22], [0.01, 0.7, 17.93], [0.0, 0.98, 31.89], [0.0, 4.1, 30.88], [1.55, 5.9, 30.79], [0.0, 0.04, 29.85], [1.55, 1.89, 29.78], [1.55, 4.94, 28.64], [0.01, 3.16, 28.5], [1.55, 2.79, 27.59], [0.0, 0.98, 27.51], [0.0, 4.09, 26.36], [1.55, 5.9, 26.26], [0.01, 0.07, 25.35], [1.55, 1.88, 25.26], [1.55, 4.98, 24.09], [0.0, 3.17, 24.0], [1.55, 2.8, 23.09], [0.0, 1.01, 23.01], [0.0, 4.07, 21.82], [1.55, 5.91, 21.78], [0.0, 0.06, 20.88], [1.57, 1.86, 20.68], [1.59, 4.98, 19.67], [0.0, 3.22, 19.37], [1.56, 2.94, 18.67], [3.1, 0.98, 31.89], [3.1, 4.1, 30.88], [4.65, 5.9, 30.79], [3.1, 0.04, 29.85], [4.65, 1.89, 29.78], [4.65, 4.94, 28.64], [3.1, 3.16, 28.5], [4.65, 2.79, 27.59], [3.1, 0.98, 27.51], [3.1, 4.09, 26.36], [4.65, 5.9, 26.26], [3.1, 0.07, 25.35], [4.65, 1.88, 25.26], [4.65, 4.98, 24.09], [3.1, 3.17, 24.01], [4.65, 2.8, 23.09], [3.1, 1.01, 23.01], [3.1, 4.07, 21.82], [4.66, 5.91, 21.78], [3.1, 0.05, 20.95], [4.63, 1.86, 20.68], [4.62, 4.98, 19.67], [3.1, 3.24, 19.48], [4.65, 2.94, 18.67]], "largest_force_eV_per_A": 0.044}, "run_times": ["structure search with the learned potential PET-MAD and D3 (66 atoms): 327 s on 16 vCPUs (AMD EPYC).", "r²SCAN+rVV10 relaxation of a slab in our DFT code, 6 runs (18 to 66 atoms): 36 to 278 s each on 16 vCPUs (Intel Xeon).", "r²SCAN+rVV10 single point of a slab in our DFT code, 7 runs (18 to 66 atoms): 27 to 308 s each on 16 vCPUs (Intel Xeon).", "r²SCAN+rVV10 relaxation of a slab in our DFT code (66 atoms): 459 s on 16 vCPUs (Intel Xeon)."]}